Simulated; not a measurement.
{"formula": "TlTaOBr2Cl2", "space_group": "C2", "property": "electric field gradients and quadrupole couplings", "method": {"name": "r²SCAN+rVV10", "program": "dft", "known_error": "In our tests on 74 crystals, 83 quadrupole couplings of various elements lay typically 10% from the measured ones, and within 25% four times in five, though small ones can be far off."}, "notes": ["The gradients are for atoms at rest. Vzz is the tensor's principal value of largest size. A coupling is the size of eQVzz/h, for the isotope's tabulated quadrupole moment Q (Stone, IAEA, INDC(NDS)-0833, 2021).", "Spin–orbit coupling is left out, which can move the gradients at and beside Tl and Ta. In our tests it moved some heavy elements' by next to nothing, and Bi's in Bi₂Se₃ by over half.", "We haven't compared a gradient at Tl with measurement, so the known error doesn't cover it.", "The remaining notes are on the crystal's structure and ground state.", "The gap of a halide in r²SCAN+rVV10 is typically 25 to 35% too narrow, by our tests."], "caution": "Some of these results are doubtful; see the notes after them.", "structure": {"cell": {"a": 12.579, "b": 3.881, "c": 7.606, "beta": 107.85}, "sites": [["Tl", "2a", 0, 0, 0], ["Ta", "2b", 0, 0.4719, 0.5], ["O", "2b", 0, 0.9982, 0.5], ["Br", "4c", 0.1542, 0.5055, 0.8091], ["Cl", "4c", 0.136, 0.5064, 0.3412]], "relaxed_in": "r²SCAN+rVV10", "starting_structure": "a calculated one from the Open Quantum Materials Database"}, "values": {"sites": {"Tl": {"Vzz_1e21_V_per_m2": -3.94, "asymmetry": 0.16}, "Ta": {"Vzz_1e21_V_per_m2": -57.1, "asymmetry": 0.3, "isotope": "181Ta", "quadrupole_coupling_size_MHz": 4379, "highest_NQR_line_MHz": 930}, "O": {"Vzz_1e21_V_per_m2": 0.98, "asymmetry": 0.92, "isotope": "17O", "quadrupole_coupling_size_MHz": 0.608, "highest_NQR_line_MHz": 0.163}, "Br": {"Vzz_1e21_V_per_m2": 18.4, "asymmetry": 0.52, "isotope": "79Br", "quadrupole_coupling_size_MHz": 137, "highest_NQR_line_MHz": 71.5}, "Cl": {"Vzz_1e21_V_per_m2": 7.5, "asymmetry": 0.63, "Vzz_axis": "towards a neighbouring Ta", "isotope": "35Cl", "quadrupole_coupling_size_MHz": 14.8, "highest_NQR_line_MHz": 7.89}}}, "ground_state": {"method": "r²SCAN+rVV10", "program": "dft", "energy_above_hull_meV_per_atom": 0, "magnetic_order": "none"}, "notes_on_the_results": {"notes": ["By Löwdin's projections, Cl's p orbital along the axis of Vzz holds 1.70 electrons, and the two across it 1.82 each on average. These counts move charge from anions to cations, so they compare only between sites with like neighbours, and to about 0.03 electron. In our tests an imbalance of under 0.2 electron followed the gradient poorly.", "Where the asymmetry is near 1, Vzz's sign and axis say little."]}, "run_times": {"this_property": ["r²SCAN+rVV10 single point with electric field gradients (7 atoms, 225 k-points): 11 s on 4 vCPUs (AMD EPYC).", "r²SCAN+rVV10 single point (7 atoms, 225 k-points): 13 s on 4 vCPUs (AMD EPYC).", "Together these used 96 vCPU-seconds."]}}